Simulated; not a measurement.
{"formula": "RbK2NpCl6", "space_group": "P2_1/c", "property": "orbital make-up of the electronic states", "method": {"name": "r²SCAN+U (U = 1 eV on Np), with Löwdin's projections of the states", "program": "dft", "known_error": "We haven't tested it with a U on an f shell, and without a U another choice of orbitals often changes a share by 10 to 60% of itself, and typically moves a centre by 0.1 eV, or by 0.3 for an early metal's d and 0.7 for a metal's p."}, "notes": ["The DFT code projects the states on free atoms' orbitals, made orthogonal by Löwdin's method, and our own script averages over energy, so counts and shares are approximate.", "A shell's centre is the mean energy of the middle 80% of its filled states, over all its element's atoms, and its marks are the means around their 10% and 90% points. Its count includes its share of the bonds, so a formally empty shell has one too.", "Energies are from the valence-band top, and states are counted down to −12 eV, or −17 for Rb 4p, K 3p, Np 6d and Cl 3p. A shell may have gaps between its marks, so its centre is a mean and needn't be a level. Weight in a distant band can pull a mark far out, and the centre too.", "The U lowers the filled states of the shell that it acts on and raises the empty ones, so these figures depend on its size.", "In reality the 5f states of Np are much changed by spin–orbit coupling and by correlation, which are left out, so their figures are only a rough guide.", "The shares of the highest filled and the lowest empty state are means over any states that are degenerate with them. Those within 0.3 eV can differ, since a flatter band nearby can outweigh that state.", "The rest of the states lies in shells that aren't named, such as most elements' outer s, or in no orbital, as between the atoms. Most metals' empty p shells aren't projected on, so their neighbours' counts and shares take in part of that weight.", "The d shell of Np is wide enough to take in part of the neighbours' states, so its weight in the filled states can be too high.", "These states are calculated without spin–orbit coupling, which would split Rb 4p.", "The remaining notes are on the crystal's structure and ground state.", "The ground state's moments on neptunium are the spins alone, without the orbital moments that spin–orbit coupling brings. The real moments on neptunium, and their order, may be quite different, or they may vanish.", "r²SCAN+U can choose the wrong magnetic order, or give one to a crystal that really has none."], "caution": "The crystal's structure or ground state is in some doubt; see the notes after the results.", "values": {"filled_shells": {"Rb 4p": {"electrons_per_atom": 6.0, "centre_eV": -10.54, "lower_mark_eV": -10.6, "upper_mark_eV": -10.5}, "K 3p": {"electrons_per_atom": 6.0, "centre_eV": -13.51, "lower_mark_eV": -13.6, "upper_mark_eV": -13.4}, "Np 6d": {"electrons_per_atom": 1.7, "centre_eV": null, "lower_mark_eV": null, "upper_mark_eV": -3.3}, "Np 5f": {"electrons_per_atom": 4.2, "centre_eV": -0.26, "lower_mark_eV": -2.0, "upper_mark_eV": 0.0}, "Cl 3p": {"electrons_per_atom": 5.6, "centre_eV": -3.1, "lower_mark_eV": -3.9, "upper_mark_eV": -2.5}}, "shares_within_0.3_eV_of_the_valence_band_top_percent": {"Np 5f": 92, "Cl 3p": 8, "the rest": 1}, "shares_within_0.3_eV_of_the_conduction_band_bottom_percent": {"Np 5f": 95, "Cl 3p": 3, "the rest": 2}, "shares_of_the_highest_filled_state_percent": {"Np 5f": 88, "Cl 3p": 11, "the rest": 1}, "shares_of_the_lowest_empty_state_percent": {"Np 5f": 97, "Cl 3p": 1, "the rest": 2}, "other_spins_edge_below_the_valence_band_top_eV": 2.38, "other_spins_edge_above_the_conduction_band_bottom_eV": 0.74, "top_and_bottom_have_opposite_spins": false}, "structure": {"cell": {"a": 7.539, "b": 8.208, "c": 13.496, "beta": 126.42}, "sites": [["Rb", "2a", 0, 0, 0], ["K", "4e", 0.271, 0.0773, 0.7396], ["Np", "2d", 0.5, 0, 0.5], ["Cl", "4e", 0.1225, 0.0802, 0.2714], ["Cl", "4e", 0.2685, 0.6735, 0.0621], ["Cl", "4e", 0.4305, 0.222, 0.0893]], "relaxed_in": "r²SCAN+U (U = 1 eV on Np)", "starting_structure": "a calculated one from the Alexandria database"}, "ground_state": {"method": "r²SCAN+U", "program": "dft", "energy_above_hull_meV_per_atom": 38, "magnetic_order": "ferromagnetic", "kind_of_order_is_decided_in_this_method": false}, "notes_on_the_results": {"notes": ["Part of Np 6d lies far down, among the s bands, which pull its lower mark down to −15.4 eV, and can pull its centre too, which comes out at −5.68 eV, so neither is given as a value.", "The highest energy at which Rb 4p holds most of the states is −10.50 eV, and the next band begins 6.25 eV above that. The highest energy at which K 3p holds most of the states is −13.40 eV, and the next band begins 2.80 eV above that.", "The remaining notes are on the crystal's structure and ground state.", "The magnetic order is undecided, since the lowest states are too close to rank with confidence. The spins lie 7.5 Å or more apart and hardly couple, so they would be paramagnetic at all but the lowest temperatures.", "The electrons with a U may settle in several states, and this is the lowest that a search found in this cell."]}, "run_times": {"this_property": ["r²SCAN+U single point with density of states (20 atoms, 36 k-points, 280-point k-mesh for the density of states, spin-polarised): 2.1 min on 16 vCPUs (Intel Xeon)."]}}